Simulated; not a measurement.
{"formula": "KZnAs", "space_group": "P-6m2", "property": "effective masses", "method": {"name": "r²SCAN+rVV10 without spin–orbit coupling or phonons, as the bare bands' conductivity masses, averaged over each edge's carriers at 300 K", "program": "The DFT code and BoltzTraP2 26.3.1", "known_error": "In our tests against HSE06 with spin–orbit coupling, r²SCAN's mean masses were 8% off for the electrons of 12 semiconductors and 13% off for the holes of nine, which were mostly too light."}, "notes": ["A carrier's mass is the harmonic mean over directions.", "The distance to the next band is the least at one k-point, among the states within 0.1 eV of the edge.", "Spin–orbit coupling splits a degenerate valence top, and can make the holes' density-of-states mass lighter.", "The remaining notes are on the crystal's structure and ground state.", "A real form can lie above another if it is made at high pressure or temperature. DFT can also misrank two forms, as r²SCAN puts rutile above anatase, and hcp Co above bcc."], "caution": "The crystal's structure or ground state is in some doubt; see the notes after the results.", "values": {"electron_mass_mₑ": 0.097, "electron_masses_by_direction_mₑ": {"in the ab plane": 0.072, "along c": 0.34}, "electron_density_of_states_mass_mₑ": 0.11, "effective_density_of_conduction_states_at_300_K_per_cm3": 9.6e+17, "conduction_bottom_at": "Γ", "distance_to_the_next_conduction_band_eV": 1.68, "hole_mass_mₑ": 0.41, "hole_masses_by_direction_mₑ": {"in the ab plane": 0.28, "along c": 7.5}, "hole_density_of_states_mass_mₑ": 1.2, "effective_density_of_valence_states_at_300_K_per_cm3": 3.4e+19, "valence_top_at": "A", "distance_to_the_next_valence_band_eV": 0.0}, "structure": {"cell": {"a": 4.185, "c": 5.116}, "sites": [["K", "1a", 0, 0, 0], ["Zn", "1d", "1/3", "2/3", 0.5], ["As", "1f", "2/3", "1/3", 0.5]], "relaxed_in": "r²SCAN+rVV10", "starting_structure": "a calculated one from the Materials Project"}, "ground_state": {"method": "r²SCAN+rVV10", "program": "dft", "energy_above_hull_meV_per_atom": 10, "magnetic_order": "none"}, "notes_on_the_results": {"notes": ["Two bands meet at the valence top.", "The remaining notes are on the crystal's structure and ground state.", "The crystal lies 10 meV per atom above another structure of this formula, a measured one (COD 7221178) in space group P6_3/mmc.", "At its size, the gap in r²SCAN+rVV10 is typically 20 to 40% too narrow, by our tests, and can be under half the real one."]}, "run_times": {"this_property": ["r²SCAN+rVV10 single point with band energies, 6 runs (3 atoms, 384 k-points): from 7 s (bands at 70 k-points) to 9 s (bands at 189 k-points) on 4 vCPUs (AMD EPYC), summing to 45 s.", "BoltzTraP2, band interpolation and Boltzmann transport (3 atoms, 3 bands, 427 irreducible k-points): 32 s on 4 vCPUs (Intel Xeon).", "Together these used 5.1 vCPU-minutes."]}}